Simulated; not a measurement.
{"formula": "Li2Cr(PO4)2", "space_group": "Cc", "property": "magnetic ground state among collinear orders", "method": {"name": "r²SCAN+U (U = 1 eV on Cr)", "program": "dft", "known_error": "On oxides and halides with a U in our tests, it told rightly whether a magnet has a net moment or is an antiferromagnet in 158 of 184, missed measured ordered moments by 0.3 μB on average, and gave an order to 10 of 11 that really have none. Its competing phases and elements may have used any of our builds. Put on one zero, their energies agreed within 0.13 meV per atom in nine of ten, but about one magnetic run in fifty ended in another state."}, "notes": ["The moments are spins alone, and a site's is that within a sphere whose radius is about 0.4 of its atom's shortest bond.", "A label such as O1 counts that element's sites, in the structure's order."], "caution": "Some of these results are doubtful; see the notes after them.", "structure": {"cell": {"a": 8.803, "b": 4.687, "c": 15.284, "beta": 98.74}, "sites": [["Li", "4a", 0, 0.177, 0], ["Li", "4a", 0.1789, 0.2183, 0.3821], ["Cr", "4a", 0.1302, 0.2898, 0.1924], ["P", "4a", 0.2798, 0.1902, 0.5892], ["P", "4a", 0.4842, 0.2676, 0.295], ["O", "4a", 0.0265, 0.0363, 0.722], ["O", "4a", 0.0315, 0.0993, 0.885], ["O", "4a", 0.0757, 0.4834, 0.2914], ["O", "4a", 0.1749, 0.0747, 0.0906], ["O", "4a", 0.2367, 0.4021, 0.6585], ["O", "4a", 0.2658, 0.3165, 0.4975], ["O", "4a", 0.3127, 0.1845, 0.278], ["O", "4a", 0.4482, 0.0919, 0.6147]], "relaxed_in": "r²SCAN+U (U = 1 eV on Cr)", "starting_structure": "a calculated one from the Alexandria database"}, "values": {"magnetic_order": "ferromagnetic", "kind_of_order_is_decided_in_this_method": false, "net_moment_μB_per_formula_unit": 2.0, "magnetisation_T": 0.15, "site_moments_μB": {"Cr": 1.76, "O1": -0.03, "O3": -0.03, "O5": -0.05}, "list_of_orders": [{"order": "parallel spins", "energy_meV_per_magnetic_atom": 0}, {"order": "spins opposed in none of the Cr–Cr pairs at 4.69 Å and half at 7.89 Å", "energy_meV_per_magnetic_atom": 0.0}, {"order": "spins opposed in none of the Cr–Cr pairs at 4.69 Å and all at 7.89 Å", "energy_meV_per_magnetic_atom": 0.0}, {"order": "spins opposed in all of the Cr–Cr pairs at 4.69 Å and half at 7.89 Å", "energy_meV_per_magnetic_atom": 3.6}]}, "ground_state": {"method": "r²SCAN+U", "program": "dft", "energy_above_hull_meV_per_atom": 52}, "notes_on_the_results": {"notes": ["By their coarse meshes of k-points, the list's energies can be several meV off.", "The magnetic order is undecided, since the lowest states are too close to rank with confidence. One of them has opposed spins and no net moment, and the values are for another.", "This is the lowest state found from 17 collinear starts. The list's distances and energies, per Cr, are from rougher runs with fewer k-points, on the structure relaxed from parallel spins. In the rougher runs, an opposed order at +3.6 meV per Cr has a gap in r²SCAN+U that is 0.39 eV wider than parallel spins'. The list leaves out further states, from +3.8 up.", "The electrons with a U may settle in several states, and this is the lowest that a search found in this cell.", "In our tests on oxides of tetravalent or pentavalent Cr, so narrow a gap in r²SCAN with a U was typically a quarter of HSE06's. So it may be several times too narrow, though the only one that we could set against measurement was too wide."]}}